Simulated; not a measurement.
{"formula": "C20H30Se", "space_group": "C2", "property": "refractive index and optical absorption", "method": {"name": "r²SCAN+rVV10 by independent particles, moved to HSE06's gap, without excitons, local fields, phonons or spin–orbit coupling", "program": "dft", "known_error": "In our tests on three crystals of molecules or rare-gas atoms the refractive index was 6 to 9% too high, partly because their relaxed cells are denser than the measured ones."}, "notes": ["Local fields, which are strong in a molecule or a molecular ion, would lower the index most along its bonds, and can halve the birefringence.", "The onsets rest on HSE06's gap, which is too narrow in such crystals, and leave out excitons, which lower a real edge and so take back much of that error, or reverse it. In our two tests, that gap lay 0.3 and 0.4 eV above the measured edge of absorption.", "Coordinates of k are in the reciprocal axes of the conventional cell.", "The remaining notes are on the crystal's structure and ground state.", "In a crystal of molecules, the gap in r²SCAN+rVV10 was typically 35 to 45% narrower than by G₀W₀ in our tests."], "values": {"refractive_index_at_long_wavelengths": 1.7, "electronic_permittivity": 2.88, "refractive_index_at_589_nm": 1.72, "refractive_index_at_589_nm_by_polarisation": {"at 26° from c": 1.66, "at 45° from a": 1.69, "along b": 1.81}, "birefringence_at_long_wavelengths": 0.121, "birefringence_at_589_nm": 0.143, "abbe_number": 35, "onset_of_direct_absorption_at_1_per_μm_eV": 4.8, "onset_above_band_gap_eV": 0.03, "onset_of_direct_absorption_at_10_per_μm_eV": 4.87, "direct_absorption_at_589_nm_per_μm": 0, "efficiency_of_an_ideal_solar_cell_0.5_μm_thick_by_direct_absorption_percent": 0.0}, "structure": {"cell": {"a": 11.121, "b": 6.768, "c": 12.137, "beta": 109.61}, "sites": [["C", "4c", 0.1014, 0, 0.3232], ["C", "4c", 0.1034, 0.4562, 0.7297], ["C", "4c", 0.1295, 0.0392, -0.0014], ["C", "4c", 0.1751, 0.756, 0.137], ["C", "4c", 0.1764, 0.3369, 0.663], ["C", "4c", 0.1876, 0.9476, 0.1149], ["C", "4c", 0.1973, 0.6748, 0.5747], ["C", "4c", 0.23, 0.5719, 0.7851], ["C", "4c", 0.2394, 0.0252, 0.3296], ["C", "4c", 0.2454, 0.6745, 0.2566], ["H", "4c", 0.0271, 0.546, 0.6713], ["H", "4c", 0.0497, 0.1385, 0.2956], ["H", "4c", 0.0511, 0.8851, 0.2622], ["H", "4c", 0.0677, 0.3769, 0.7907], ["H", "4c", 0.0816, 0.932, 0.9308], ["H", "4c", 0.097, 0.9632, 0.4096], ["H", "4c", 0.101, 0.715, 0.5707], ["H", "4c", 0.1173, 0.6567, 0.0695], ["H", "4c", 0.1226, 0.2801, 0.5759], ["H", "4c", 0.178, 0.6065, 0.2938], ["H", "4c", 0.192, 0.6169, 0.489], ["H", "4c", 0.1986, 0.1234, 0.9717], ["H", "4c", 0.191, 0.0544, 0.75], ["H", "4c", 0.2271, 0.7269, 0.8093], ["H", "4c", 0.254, 0.8104, 0.5892], ["Se", "2a", 0, 0.2382, 0]], "relaxed_in": "r²SCAN+rVV10", "starting_structure": "a measured one from the Crystallography Open Database"}, "ground_state": {"method": "r²SCAN+rVV10", "program": "dft", "energy_above_hull_meV_per_atom": 139, "magnetic_order": "none"}, "notes_on_the_results": {"notes": ["Every transition is moved up by 0.90 eV, which makes the least direct gap 4.80 eV, as in HSE06. The band gap in HSE06 is 4.77 eV, and without phonons nothing is absorbed between the two.", "The transition across r²SCAN+rVV10's least direct gap, at the zone-boundary point k = (0.5, 0.5, 0), is weak: its Kane energy 2|p|²/m is 0.24 eV, as a mean over polarisations. The first transition at that point whose mean Kane energy is 1 eV or more lies 0.47 eV higher. But absorption is strong just above that gap, so the transition across the least direct gap doesn't describe the edge.", "Some polarisation reaches 1 per μm at 4.80 eV, and at 5.24 eV all of them do, a spread of 0.44 eV. The first polarisation lies along b and the last at 30° from a, 90° apart.", "Up to 12 eV, the mean ε₂, smoothed by 0.1 eV, has peaks of 2.1 at 5.6 eV and 1.7 at 7.9 eV.", "The remaining notes are on the crystal's structure and ground state.", "Its volume ends 6% smaller than in the measured structure from which it began. The calculation leaves out thermal and zero-point expansion."]}, "run_times": {"this_property": ["HSE06 single point with band energies (51 atoms, 15 k-points, bands at 5 k-points): 25 s on 16 vCPUs (AMD EPYC).", "r²SCAN+rVV10 single point with independent-particle optics (51 atoms, 48 k-points, 176 bands, k·p interpolation between the k-points): 28 s on 16 vCPUs (AMD EPYC).", "r²SCAN+rVV10 single point with independent-particle optics (51 atoms, 48 k-points, 1 k-point for the optics, 74 empty bands): 25 s on 16 vCPUs (AMD EPYC).", "Together these used 21 vCPU-minutes."]}}